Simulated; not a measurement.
{"formula": "Ag2CuPuO6", "space_group": "C2/m", "property": "magnetic ordering temperature, exchange couplings and magnons", "method": {"name": "r²SCAN linear response, with a classical Monte Carlo", "program": "The DFT code and UppASD 6.0.2", "known_error": "Our tests had too few crystals with such spins to give its error, but a weak ferromagnet's temperature can be over ten times too high."}, "notes": ["These values belong to the calculated collinear order, which may well not be the real one, and another order would have others.", "The spins are turned slightly, with all the electrons free to relax, and the energy is mapped on E = −Σ J e·e over pairs of unit vectors, so a positive J favours parallel spins.", "The response is on a k-mesh of 750 points, with 112 empty bands and a smearing of 0.1 eV.", "The response leaves out the U with which the crystal was relaxed.", "The Curie–Weiss temperature is much rougher than an ordering temperature, and can have the wrong sign where couplings compete.", "An element's sites are numbered as they come in the structure.", "The remaining notes are on the crystal's structure and ground state.", "A partly filled 5f shell has several states in r²SCAN, and a calculation can end in one that is up to 0.1 eV per atom above the lowest, with another gap and another ranking of the magnetic orders.", "r²SCAN puts the filled 5f levels of plutonium too high and the empty ones too low, which can close a gap, and then makes its magnetic order unreliable.", "r²SCAN+U can choose the wrong magnetic order, or give one to a crystal that really has none."], "caution": "Some of these results are doubtful; see the notes after them.", "structure": {"cell": {"a": 10.663, "b": 5.527, "c": 4.942, "beta": 115.34}, "sites": [["Ag", "4i", 0.2336, 0, 0.6802], ["Cu", "2a", 0, 0, 0], ["Pu", "2d", 0, 0.5, 0.5], ["O", "4i", 0.3282, 0, 0.1792], ["O", "8j", 0.0763, 0.2321, 0.2999]], "relaxed_in": "r²SCAN+U (U = 3 eV on Cu)", "starting_structure": "a calculated one from the Alexandria database"}, "values": {"curie_temperature_K": null}, "ground_state": {"method": "r²SCAN+U", "program": "dft", "energy_above_hull_meV_per_atom": 70, "magnetic_order": "ferromagnetic"}, "notes_on_the_results": {"notes": ["Because of the f moments of Pu, none of the figures below is given as a value.", "An oxide or a halide without a gap is often a false metal, whose couplings can be far from the real crystal's.", "In this calculation it is a metal. Its spins are Pu 1.03 μB, with what they induce around them. The moments on Cu (0.14 μB) and O2 (0.11 μB) count as induced, and not as spins. Spin–orbit coupling is left out, and the functional describes the f moments of Pu badly, so what follows may be far from the truth.", "The chief couplings in meV, each with the first atom's number of such neighbours: Pu–Pu +3.28 (2 at 4.94 Å), +3.03 (2 at 5.53 Å), +0.87 (4 at 6.01 Å), +0.50 (4 at 6.16 Å), +1.86 (4 at 7.41 Å), +0.11 (4 at 9.86 Å).", "All of one atom's couplings add up to: Pu +26.3 meV. The model fades them out between 7 and 14 Å, and each sum is of the faded ones, though the chief couplings are given whole.", "In the model this order is stable against every small turn, so no spiral, canting or other order lies lower.", "In a classical Monte Carlo (UppASD) it orders at 81 K, against 102 K in mean field. Moments this small change their size as they turn, which the model leaves out, so the temperatures may be wrong by a factor of two or more. The Curie–Weiss temperature is +102 K.", "Magnons, by UppASD's linear spin-wave theory without anisotropy: their band is 69 meV wide, and the stiffness D of ħω = Dq² is 296 meV Å², the geometric mean of three principal values that run from 140 to 470. That is an exchange stiffness A of 0.93 pJ/m. The higher magnons would be broadened by the electrons' spin flips. The model holds these small moments at a fixed size, so its magnons may be far off.", "The remaining notes are on the crystal's structure and ground state.", "The ground state's moments on plutonium are the spins alone, without the orbital moments that spin–orbit coupling brings. The real moments on plutonium, and their order, may be quite different, or they may vanish.", "The crystal comes out as a metal with its U, which suits insulators: a U favours moments, and an order of charges or orbitals that would open a gap can be missed."]}, "run_times": {"this_property": ["r²SCAN single point (10 atoms, 135 k-points, spin-polarised, light settings): 43 s on 4 vCPUs (Intel Xeon).", "r²SCAN single point with exchange couplings (10 atoms, 750 k-points, spin-polarised): 43 min on 16 vCPUs (Intel Xeon).", "UppASD, classical Heisenberg Monte Carlo temperature scan with the model's ground state and spin waves (1 spin and 40 couplings per cell, supercells of some thousands of spins): 26 s on 16 vCPUs (AMD EPYC).", "Together these used 12 vCPU-hours."]}}